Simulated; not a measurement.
{"step": "Al(CH3CH(CH2)CH3)3F* + ZrF3* → Al(CH3CH(CH2)CH3)2F* + Zr(CH3CH(CH2)CH3)F3*", "abbreviations": {"CH3CH(CH2)CH3": "isobutyl, C4H9"}, "face": "D0₂₃-ZrAl₃(110)", "about": "Part of a network of reactions for the thermal atomic layer deposition of ZrAl3 on itself. The slab was cut from the crystal at rev-vdW-DF2's lattice (a = 4.007, c = 17.296 Å), and is 8.6 Å thick, with its lowest 57% of atoms held and Al outermost. In rev-vdW-DF2 it had the lowest surface energy of 26 endings of 5 low-index faces that aren't polar, each in its smallest cell, at chemical potentials midway between those of the film's equilibria with its two neighbouring solids. In rev-vdW-DF2's tests of this slab with Cl, CO and an adatom, a finer k-mesh than the energies' moved an energy of adsorption by up to 0.03 eV (1.9%), a wider cell (where the site was the same) by 0.01 eV (0.7%), and more held layers by 0.05 eV (3.6%), where the percentages are of those energies' mean size. The film is taken to be this form of the crystal, though it may grow in another, or be amorphous.", "method": "Plane-wave PAW DFT in our DFT code. rev-vdW-DF2 made the structures and vibrations, from starts that learned potentials proposed, and r²SCAN+rVV10, optB88-vdW and RPBE are single points on those structures. optB88-vdW is close kin to rev-vdW-DF2, so their agreement shows little, and RPBE has no dispersion, so it binds large fragments too weakly. A star marks what is adsorbed. Each fragment is alone in its cell on a clean face, where a film that grows is crowded and rough. Energies are electronic, with no zero-point energy unless they say so. The slab is Al110Zr30, with its lowest 80 atoms held, in a cell of 2.45 nm² by 27.5 Å, with a dipole correction. Its k-mesh is 2×2 shifted for structures and 2×2 shifted for energies, which are extrapolated from a Gaussian smearing of 0.2 eV. Each energy had a search for lower electronic states. rev-vdW-DF2's also tested for a magnet, and the other methods have spin only where it found one. Wavenumbers are with the slab held still, so by the reduced mass the stretch of a bond to one of its atoms is too low, by up to about half where that atom is much the lighter. Reactants and products are each at their lowest found, and apart, from runs that aren't among those timed here. Atoms count as bonded within 1.22 times the sum of their covalent radii plus 0.1 Å, and hollows of different stacking aren't told apart.", "search": "The learned potential PET-MAD began 36 scans and 80 guesses with the bonds half made, and refined the lowest, which it also tried at 24 other places. Another learned potential climbed from 32 copies of the lowest tops. DFT tried 3 of the lowest paths, and a lower one may exist. Moves between sites and conformers are taken to be faster than the step. One calculator jumped between all these structures, which is the likely cause of any warning on its trajectory's energy.", "known_errors": ["Against 15 barriers of small molecules on Ru, Rh, Ir and NiAl, derived from measurements (three are those of functionals that match molecular beams, one of them RPBE), the mean absolute error was 0.41 eV (46% of the mean size) in rev-vdW-DF2, 0.50 (55%) in r²SCAN+rVV10, 0.35 (39%) in optB88-vdW and 0.16 (18%) in RPBE. On average rev-vdW-DF2 put the 7 from the gas 0.56 eV (77%) too low, the 5 splittings on the surface 0.29 eV (31%) too low and the 3 recombinations 0.28 eV (22%) too high. In rev-vdW-DF2, 29 differences between them of over 0.2 eV (0.87 on average) were 58% off, and 86% had the right sign. So rev-vdW-DF2 missed our pass mark (0.2 eV and 25%, with differences under 50% off and 85% right in sign). RPBE met it. Trends between faces are barely tested. No measured case had a halogen, a precursor or a large ligand, or was on Mo or a silicide.", "In all 26 whole reactions that were checked against tabulated enthalpies (of metal halides, carbonyls and RuO₄), all four methods put the way from the gaseous precursor to the film too far uphill, by a mean 1.6 to 1.9 eV a molecule (47% to 57% of the mean size). Their spread doesn't show this error, and how it's shared among the steps is unknown.", "A random 162 steps were searched again on PET-MAD alone, about three times as hard and from another seed. In rev-vdW-DF2 its top was over 0.1 eV lower (about 14% of a typical barrier) in 24, and that much higher in 11. Only 10 of the lower ones were converged saddles that lead to the products, and those were at most 0.5 eV lower.", "As a test of the program alone, VASP made r²SCAN+rVV10 single points on the same structures for 1099 steps of smaller fragments without spin. Its barriers differed from our DFT code's by a mean 0.004 eV (0.6% of their mean size), and by at most 0.03."], "outcome": "The top is a saddle that was converged on DFT's forces, with a negative curvature along its mode. DFT relaxations from its two sides gave the structures before and after it. Those could stop at 0.05 eV/Å, so either may be a shelf and no true minimum.", "top_above_the_reactants_eV": {"rev-vdW-DF2": 0.31, "r²SCAN+rVV10": 0.16, "optB88-vdW": 0.25, "RPBE": 0.8, "range": "0.64 eV, 168% of their mean size (0.15 eV without RPBE)"}, "reaction_energy_eV": {"rev-vdW-DF2": -0.84, "r²SCAN+rVV10": -1.01, "optB88-vdW": -0.66, "RPBE": -0.41, "range": "0.60 eV, 82% of their mean size (0.35 eV without RPBE)", "signs": "agree"}, "rates": {"about": "By transition-state theory, at kT/h over the highest in free energy of the top and the two sides, with no tunnelling, diffusion or count of equivalent paths. Where two fragments meet, a constant is per site, and is to be multiplied by both coverages. The adsorbate's atoms vibrate harmonically on a rigid slab, with imaginary modes and those under 50 cm⁻¹ raised to that, which understates the entropy of what is loosely bound.", "°C": [200, 300, 400], "forward": {"rev-vdW-DF2_zero_point_change_to_the_top_eV": 0.0, "rev-vdW-DF2_prefactor_over_the_top_at_300_°C_per_s": "7.2e+10", "log10_rate_constant_per_s": {"rev-vdW-DF2": [7.6, 8.2, 8.6], "r²SCAN+rVV10": [9.2, 9.5, 9.7], "optB88-vdW": [8.2, 8.7, 9.0], "RPBE": [2.4, 3.9, 4.9], "range": [6.8, 5.6, 4.8], "range_without_RPBE": [1.6, 1.3, 1.1]}}, "backward": {"rev-vdW-DF2_zero_point_change_to_the_top_eV": 0.0, "rev-vdW-DF2_prefactor_over_the_top_at_300_°C_per_s": "1.4e+12", "log10_rate_constant_per_s": {"rev-vdW-DF2": [0.0, 2.1, 3.6], "r²SCAN+rVV10": [-0.2, 1.9, 3.4], "optB88-vdW": [2.5, 4.2, 5.3], "RPBE": [-0.6, 1.6, 3.1], "range": [3.1, 2.6, 2.2], "range_without_RPBE": [2.7, 2.3, 1.9]}}}, "in_rev-vdW-DF2": {"apart": {"Al(CH3CH(CH2)CH3)3F*": "C to 1 Al; F to 1 Al", "ZrF3*": "Zr to 5 Al; F to 1 Al (×2)", "Al(CH3CH(CH2)CH3)2F*": "Al to 3 Al and 1 Zr; C to 1 Al; F to 1 Al", "Zr(CH3CH(CH2)CH3)F3*": "Zr to 4 Al and 1 Zr; C to 1 Al; F to 1 Al (×3)"}, "along_the_path": {"before": {"eV_against_the_top_on_the_structures_mesh": -0.22, "parting_Al1–C28_Å": 2.02, "forming_C28–Zr42_Å": 3.78, "bonded": "F to 1 Al (×4); Zr to 4 Al and 1 Zr"}, "top": {"eV_against_the_top_on_the_structures_mesh": 0.0, "parting_Al1–C28_Å": 2.09, "forming_C28–Zr42_Å": 2.78, "bonded": "F to 1 Al (×4); Zr to 4 Al and 1 Zr"}, "after": {"eV_against_the_top_on_the_structures_mesh": -0.73, "parting_Al1–C28_Å": 4.05, "forming_C28–Zr42_Å": 2.29, "bonded": "F to 1 Al (×3); Zr to 4 Al and 1 Zr"}}, "at_the_top": {"bonds_to_the_slab_Å": {"F41–Al(s)": [1.81], "Zr42–Al(s)": [2.99, 3.03, 3.11, 3.14], "Zr42–Zr(s)": [3.04], "F43–Al(s)": [1.91], "F44–Al(s)": [1.92], "F45–Al(s)": [1.83]}, "own_bonds_Å": {"Al1–C2": 2.0, "C2–C5": 1.54, "C5–C7": 1.53, "C5–C11": 1.53, "Al1–C15": 1.99, "C15–C18": 1.55, "C18–C20": 1.53, "C18–C24": 1.53, "Al1–C28": 2.09, "C28–C31": 1.54, "C31–H32": 1.16, "C31–C33": 1.53, "C31–C37": 1.53, "Al1–F41": 1.87, "C28–Zr42": 2.78, "C31–Zr42": 2.79, "H32–Zr42": 2.15, "Zr42–F43": 2.11, "Zr42–F44": 2.12, "Zr42–F45": 2.13}, "bader_charge_e": -1.94, "bader_charges_e": {"Al1": 2.33, "C2": -0.64, "C5": 0.08, "C7": 0.01, "C11": 0.02, "C15": -0.65, "C18": 0.09, "C20": 0.03, "C24": 0.02, "C28": -0.64, "C31": 0.01, "C33": 0.02, "C37": 0.03, "F41": -0.96, "Zr42": 1.63, "F43": -0.85, "F44": -0.87, "F45": -0.88}, "work_function_eV": {"clean": 4.21, "with_it": 4.2}, "d_band_centre_of_the_bonded_atoms_when_clean_eV": 1.24, "largest_move_of_a_slab_atom_Å": 0.19, "wavenumbers_cm-1": "36i 33 35 40 57 62 65 72 74 84 103 107 117 120 132 140 146 155 161 162 174 181 200 214 231 238 243 249 254 265 269 280 282 303 320 338 344 361 370 379 384 388 401 410 420 426 431 495 528 559 591 619 639 668 783 797 810 893 895 896 926 932 934 934 937 945 977 998 1014 1038 1050 1058 1122 1138 1144 1159 1161 1163 1182 1185 1187 1211 1295 1296 1311 1312 1341 1341 1348 1359 1360 1371 1392 1398 1403 1417 1422 1427 1429 1431 1434 1435 1442 1443 1445 1448 1451 1452 2288 2748 2819 2833 2861 2871 2888 2905 2909 2913 2920 2922 2929 2933 2950 2965 2968 2969 2977 2981 2985 2987 2998 2999 3004 3008 3010", "structure_Å": "Al1 0.00 0.00 3.49; C2 1.93 -0.13 3.99; H3 2.44 0.85 3.87; H4 1.98 -0.34 5.08; C5 2.78 -1.19 3.27; H6 2.66 -1.04 2.17; C7 2.31 -2.62 3.59; H8 2.93 -3.37 3.08; H9 1.26 -2.79 3.29; H10 2.38 -2.81 4.68; C11 4.28 -1.05 3.56; H12 4.63 -0.04 3.29; H13 4.87 -1.79 2.99; H14 4.48 -1.21 4.63; C15 -1.25 -1.27 4.38; H16 -1.66 -0.85 5.32; H17 -0.58 -2.08 4.72; C18 -2.41 -1.90 3.56; H19 -2.19 -1.82 2.48; C20 -3.73 -1.17 3.81; H21 -4.53 -1.53 3.14; H22 -4.06 -1.33 4.85; H23 -3.64 -0.08 3.66; C24 -2.58 -3.40 3.85; H25 -3.40 -3.83 3.26; H26 -2.80 -3.56 4.92; H27 -1.65 -3.95 3.62; C28 -0.66 1.97 3.70; H29 -1.78 2.02 3.81; H30 -0.38 1.94 4.78; C31 -0.10 3.33 3.22; H32 -0.31 3.53 2.10; C33 -0.65 4.53 4.00; H34 -1.75 4.53 4.06; H35 -0.33 5.48 3.55; H36 -0.26 4.48 5.03; C37 1.43 3.35 3.21; H38 1.80 4.32 2.83; H39 1.81 3.20 4.23; H40 1.84 2.55 2.57; F41 0.08 -0.77 1.79; Zr42 -2.20 2.70 1.50; F43 -4.25 2.27 1.81; F44 -2.68 4.75 1.70; F45 -2.21 0.57 1.71; Al(s) 0.13 -1.32 0.06; Zr(s) -2.50 2.65 -1.52; Al(s) -4.82 1.69 0.08; Al(s) -2.46 0.15 -0.06; Al(s) -2.61 5.31 -0.14; Al(s) -0.07 3.80 -0.35"}}, "notes": ["Whatever has over nine atoms other than H is in a wider cell than the rest. Each energy is taken against its own cell's clean slab."], "run_times": ["a search for a fragment's poses with the learned potential PET-MAD (181 atoms): 1,618 s on 16 vCPUs (AMD EPYC).", "a search for a step's saddles with the learned potential PET-MAD (185 atoms): 8,156 s on 16 vCPUs (AMD EPYC).", "rev-vdW-DF2 search for a saddle and its ends in our DFT code, with the learned potential PET-MAD choosing the steps (185 atoms): 6,024 s on 16 vCPUs (AMD EPYC).", "rev-vdW-DF2 relaxation of a slab in our DFT code (140 atoms): 65 s on 16 vCPUs (AMD EPYC).", "rev-vdW-DF2 single point on a slab in our DFT code, with a search for lower electronic states, 3 runs (140 to 185 atoms): 54 to 499 s each on 16 vCPUs (AMD EPYC, Intel Xeon).", "r²SCAN+rVV10 single point on a slab in our DFT code, with a search for lower electronic states, 2 runs (140 to 185 atoms): 318 to 797 s each on 16 vCPUs (Intel Xeon).", "optB88-vdW single point on a slab in our DFT code, with a search for lower electronic states, 2 runs (140 to 185 atoms): 72 to 87 s each on 16 vCPUs (AMD EPYC, Intel Xeon).", "RPBE single point on a slab in our DFT code, with a search for lower electronic states, 2 runs (140 to 185 atoms): 33 to 48 s each on 16 vCPUs (AMD EPYC).", "searches for saddles and their ends with a learned potential, and not DFT (185 atoms): 26 s on one shared H100.", "rev-vdW-DF2 force constants of an adsorbate by finite differences in our DFT code, 8 runs (185 atoms): 1,617 to 3,444 s each on 16 vCPUs (Intel Xeon)."]}